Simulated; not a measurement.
{"formula": "C12H8ClN3OS", "space_group": "P-1", "property": "orbital make-up of the electronic states", "method": {"name": "r²SCAN+rVV10, with Löwdin's projections of the states", "program": "our DFT code", "known_error": "In our tests on 61 crystals, our DFT code and VASP agreed within 0.05 eV on a centre and 1 point on a share nine times in ten, but another choice of orbitals often changes a share by 10 to 60% of itself, and typically moves a centre by 0.1 eV, or by 0.3 for an early metal's d and 0.7 for a metal's p."}, "notes": ["Our DFT code projects the states on free atoms' orbitals, made orthogonal by Löwdin's method, and our own script averages over energy, so counts and shares are approximate.", "A shell's centre is the mean energy of the middle 80% of its filled states, over all its element's atoms, and its marks are the means around their 10% and 90% points. Its count includes its share of the bonds, so a formally empty shell has one too.", "Energies are from the valence-band top, and states are counted down to −12 eV. A shell may have gaps between its marks, so its centre is a mean and needn't be a level. Weight in a distant band can pull a mark far out, and the centre too.", "The shares of the highest filled and the lowest empty state are means over any states that are degenerate with them. Those within 0.3 eV can differ, since a flatter band nearby can outweigh that state.", "The rest of the states lies in shells that aren't named, such as most elements' outer s, or in no orbital, as between the atoms.", "The remaining notes are on the crystal's structure and ground state.", "In a crystal of molecules, the gap in r²SCAN+rVV10 was typically 35 to 45% narrower than by G₀W₀ in our tests."], "caution": "Some of these results are doubtful; see the notes after them.", "values": {"filled_shells": {"C 2p": {"electrons_per_atom": 2.6, "centre_eV": -5.47, "lower_mark_eV": -10.0, "upper_mark_eV": -1.6}, "H 1s": {"electrons_per_atom": 0.6, "centre_eV": -6.81, "lower_mark_eV": -10.4, "upper_mark_eV": -4.4}, "O 2p": {"electrons_per_atom": 4.1, "centre_eV": -5.96, "lower_mark_eV": -9.9, "upper_mark_eV": -2.7}, "N 2p": {"electrons_per_atom": 3.1, "centre_eV": -5.71, "lower_mark_eV": -9.8, "upper_mark_eV": -1.6}, "S 3p": {"electrons_per_atom": 4.4, "centre_eV": -1.63, "lower_mark_eV": -5.1, "upper_mark_eV": -0.2}, "Cl 3p": {"electrons_per_atom": 5.1, "centre_eV": -3.78, "lower_mark_eV": -7.1, "upper_mark_eV": -2.0}}, "shares_within_0.3_eV_of_the_valence_band_top_percent": {"S 3p": 42, "N 2p": 28, "C 2p": 28, "the rest": 1}, "shares_within_0.3_eV_of_the_conduction_band_bottom_percent": {"C 2p": 63, "N 2p": 23, "O 2p": 7, "S 3p": 1, "Cl 3p": 1, "the rest": 5}, "shares_of_the_highest_filled_state_percent": {"S 3p": 48, "N 2p": 29, "C 2p": 21, "the rest": 1}, "shares_of_the_lowest_empty_state_percent": {"C 2p": 63, "N 2p": 22, "O 2p": 6, "S 3p": 2, "Cl 3p": 1, "the rest": 6}}, "structure": {"cell": {"a": 8.453, "b": 8.546, "c": 9.136, "alpha": 91.46, "beta": 89, "gamma": 116.31}, "sites": [["C", "2i", 0.0007, 0.3089, 0.2654], ["C", "2i", 0.0395, 0.4301, 0.8344], ["C", "2i", 0.086, 0.606, 0.7943], ["C", "2i", 0.1085, 0.8581, 0.1377], ["C", "2i", 0.1228, 0.87, 0.7296], ["C", "2i", 0.2713, 0.7157, 0.2597], ["C", "2i", 0.2757, 0.8822, 0.7867], ["C", "2i", 0.3157, 0.7764, 0.4028], ["C", "2i", 0.3719, 0.6538, 0.1771], ["C", "2i", 0.4375, 0.289, 0.6176], ["C", "2i", 0.4639, 0.7752, 0.4653], ["C", "2i", 0.482, 0.3509, 0.7603], ["H", "2i", 0.1108, 0.1474, 0.9802], ["H", "2i", 0.0993, 0.9754, 0.6896], ["H", "2i", 0.1369, 0.3654, 0.2976], ["H", "2i", 0.2357, 0.8247, 0.4652], ["H", "2i", 0.3343, 0.6064, 0.066], ["H", "2i", 0.4042, 0.9879, 0.8075], ["H", "2i", 0.403, 0.4011, 0.8216], ["H", "2i", 0.5021, 0.8224, 0.5766], ["O", "2i", 0.2557, 0.7228, 0.8269], ["N", "2i", 0.055, 0.2096, 0.9188], ["N", "2i", 0.1182, 0.7141, 0.1949], ["N", "2i", 0.1461, 0.385, 0.9049], ["S", "2i", 0.2652, 0.0643, 0.1374], ["Cl", "2i", 0.2512, 0.2909, 0.5417]], "relaxed_in": "r²SCAN+rVV10", "starting_structure": "a measured one from the Crystallography Open Database"}, "ground_state": {"method": "r²SCAN+rVV10", "program": "our DFT code", "energy_above_hull_meV_per_atom": 325, "magnetic_order": "none"}, "notes_on_the_results": {"notes": ["What a shell has below the lowest energy that is counted, as in the 2s bands of N, O and F, is left out, so its count can be short. That limit may run through a band here, so the marks and centres of C 2p and H 1s may depend on it."]}, "run_times": {"this_property": ["Our DFT code, r²SCAN+rVV10 single point with density of states (52 atoms, 48 k-points, 384-point k-mesh for the density of states): 1.7 min on 16 vCPUs (AMD EPYC)."]}}